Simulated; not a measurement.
{"formula": "BaCrN2", "space_group": "Cmce", "property": "plasma frequency and Fermi velocity", "method": {"name": "r²SCAN", "program": "The DFT code and BoltzTraP2 26.3.1", "known_error": "In our tests on 28 metals, its plasma frequencies missed the measured ones by 13% in the median and were mostly too high, most of all in the magnets Fe and FeSn, at 1.7 and 2.6 times the measured."}, "notes": ["BoltzTraP2 interpolated the bands from 9240 irreducible k-points. The sums over the Fermi surface are at 300 K, without spin–orbit coupling. The plasma frequency is Drude's, unscreened. All electrons are taken to have one mean free path λ, which isn't calculated. Correlations that make electrons heavier are left out.", "These are the figures of the magnetic order that is given, and can change much with that order.", "The remaining notes are on the crystal's structure and ground state.", "r²SCAN can give a metal moments that are too large, or that the real one lacks, and can choose the wrong order."], "caution": "Some of these results are doubtful; see the notes after them.", "structure": {"cell": {"a": 5.81, "b": 11.467, "c": 7.795}, "sites": [["Ba", "8f", 0, 0.1619, 0.067], ["Cr", "8f", 0, 0.0525, 0.6374], ["N", "8e", 0.25, 0.4007, 0.25], ["N", "8f", 0, 0.107, 0.4127]], "relaxed_in": "r²SCAN", "starting_structure": "a calculated one from the Materials Project"}, "values": {"plasma_frequency_eV": 1.24, "rms_fermi_velocity_1e5_m_per_s": 2.34, "resistivity_times_mean_free_path_1e-16_ohm_m2": 83.9, "lowest_plasma_frequency_eV": 0.28, "highest_plasma_frequency_eV": 2.09, "resistivity_times_mean_free_path_along_best_axis_1e-16_ohm_m2": 30.7, "resistivity_times_mean_free_path_along_worst_axis_1e-16_ohm_m2": 796}, "ground_state": {"method": "r²SCAN", "program": "dft", "energy_above_hull_meV_per_atom": 29, "magnetic_order": "antiferromagnetic"}, "notes_on_the_results": {"notes": ["The plasma frequency is 2.09 eV along a, 0.38 along c and 0.28 along b, with a root mean square of 1.24. On their own k-mesh, these sums have 0.17 states per eV and atom at the Fermi level.", "The resistivity times λ is 30.7 × 10⁻¹⁶ Ω m² along a, 529 along c and 796 along b, with a harmonic mean of 83.9.", "Its free electrons move almost only along one direction. Such a metal often opens a gap by a Peierls distortion, which needs a larger cell or less symmetry than the relaxation allows.", "In this method it has few carriers, whose number rests on a slight overlap of the bands, so these figures are only rough.", "The remaining notes are on the crystal's structure and ground state.", "The ground state's bands, in r²SCAN, touch or overlap only slightly, and that functional can close a real gap."]}, "run_times": {"this_property": ["r²SCAN single point with band energies, 43 runs (32 atoms, 180 k-points, spin-polarised): from 46 s (bands at 36 k-points) to 4.6 min (bands at 440 k-points) on 16 vCPUs (AMD EPYC), summing to 2.0 h.", "BoltzTraP2, band interpolation and Boltzmann transport, 5 runs (32 atoms): from 4 s (18 bands, 36 irreducible k-points) to 16 s (20 bands, 1,287 irreducible k-points) on 4 vCPUs (AMD EPYC), summing to 35 s.", "BoltzTraP2, band interpolation and Boltzmann transport, 2 runs (32 atoms, 20 bands): 46 s (3,372 irreducible k-points) and 7.6 min (9,240 irreducible k-points) on 32 vCPUs.", "Together these used 37 vCPU-hours."]}}